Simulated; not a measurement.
{"conductor": "NiSi2 (fluorite)", "boundary": "Σ5 (430)/(100)[001] asymmetric tilt boundary", "disorientation_deg": 36.9, "series": ["The resistance of grain boundaries in NiSi2 (fluorite): the misorientation of the (310) twin, on other planes through [001]", "The resistance of the Σ5 (430)/(100)[001] asymmetric tilt boundary in cubic conductors"], "method": "Landauer transmission at zero bias between two semi-infinite perfect crystals, from plane-wave PAW DFT in our DFT code, in r²SCAN, PBEsol and LAK (the meta-GGA of Lebeda, Aschebrock and Kümmel), all on one structure. The junction's potential comes from a slab of 275 atoms, with about 15 Å or more of each crystal, k-points that span 57 Å or more, Fermi–Dirac occupations at 300 K and no search for lower electronic states. Each crystal's potential comes from a bulk run of its own. The plane waves fade out smoothly around 480 eV in r²SCAN, 360 eV in PBEsol and 570 eV in LAK. The conductance per area, G, is averaged over the electrons' energies at 300 K, with the atoms at rest, and is summed over 513 inequivalent k-points in r²SCAN, which the program refined. With G₁ and G₂ the perfect crystals' ballistic conductances, the specific resistance is 1/G − (1/G₁ + 1/G₂)/2, a formula that takes the arriving electrons' directions to be randomised. 1 fΩ m² is 10⁻¹⁵ Ω m². In r²SCAN, PBEsol and LAK we left out the program's second self-consistent run, at 300 K and on refined k-points.", "structure_found_by": "The clean boundary is flat, ordered and at 0 K. 5,330 trials on interatomic potentials, ranked by the learned potential PET-MAD, proposed its forms, at the crystal's own composition. r²SCAN relaxed the best in a periodic bicrystal, whose boundaries are about 14 Å apart, and this is the lowest that ended soundly, or the simplest that ties with it. It was then set between two perfect crystals at r²SCAN's lattice, which were held at the offset of that bicrystal's grains, and r²SCAN relaxed the 20 Å between them again, in a slab with about 7 Å or more of each.", "tests": "On 15 ordered grain boundaries in 11 conductors, 25 Å of each crystal in the slab changed the resistance by at most 0.5%. Relaxing a region about 10 Å thicker around each of those boundaries changed its resistance by at most 2%. As a second code, SIESTA with TBtrans repeated 200 of our smaller ordered boundaries in PBEsol, on the same structures and by the same formula. Of those, 95 had a guest, and 183 were drawn at random. It gave no result on 2 more. Our DFT code's whole resistance differed from SIESTA's by a median 1.3%, and by at most 20%.", "lab_check": "We found no usable measurement of the resistance of a boundary or fault in such a compound. On elemental metals' clean boundaries this method missed its lab check, as in earlier studies, since real polycrystals resisted up to several times as much.", "doubts": ["Some of these results are doubtful; see the notes after them."], "results": {"r²SCAN": {"specific_resistance_fOhm_m2": 3.27, "conductance_per_fOhm_m2": 0.1931, "perfect_crystal's_ballistic_conductance_per_fOhm_m2": {"lower grain": 0.538, "upper grain": 0.509}, "percent_of_channels_reflected": {"lower grain": 64.1, "upper grain": 62.1}, "percent_that_must_reflect_for_want_of_a_channel_at_the_same_wavevector_of_this_cell": {"lower grain": 10.0, "upper grain": 5.0}, "program's_estimate_of_the_k_sum's_error_in_the_conductance_percent": 0.9}, "PBEsol": {"specific_resistance_fOhm_m2": 2.7, "conductance_per_fOhm_m2": 0.2227, "perfect_crystal's_ballistic_conductance_per_fOhm_m2": {"lower grain": 0.575, "upper grain": 0.544}, "percent_of_channels_reflected": {"lower grain": 61.3, "upper grain": 59.0}, "percent_that_must_reflect_for_want_of_a_channel_at_the_same_wavevector_of_this_cell": {"lower grain": 10.0, "upper grain": 5.0}, "program's_estimate_of_the_k_sum's_error_in_the_conductance_percent": 0.8}, "LAK": {"specific_resistance_fOhm_m2": 3.73, "conductance_per_fOhm_m2": 0.1753, "perfect_crystal's_ballistic_conductance_per_fOhm_m2": {"lower grain": 0.52, "upper grain": 0.493}, "percent_of_channels_reflected": {"lower grain": 66.3, "upper grain": 64.5}, "percent_that_must_reflect_for_want_of_a_channel_at_the_same_wavevector_of_this_cell": {"lower grain": 10.0, "upper grain": 5.0}, "program's_estimate_of_the_k_sum's_error_in_the_conductance_percent": 0.8}}, "range_across_methods_as_percent_of_their_mean": 31.8, "resistivity_that_one_such_boundary_across_a_line_every_10_nm_would_add_uOhm_cm": {"r²SCAN": 32.7, "PBEsol": 27.0, "LAK": 37.3}, "copper_calculated_likewise": {"boundary": "Σ5 (210)[001] symmetric tilt boundary", "specific_resistance_fOhm_m2": {"r²SCAN": 0.142, "PBEsol": 0.14, "LAK": 0.146}, "this_boundary's_over_that": {"r²SCAN": 23, "PBEsol": 19, "LAK": 26}}, "the_boundary": {"about": "In r²SCAN, for the clean boundary in the periodic bicrystal. A bond joins unlike atoms within 2.92 Å. An atom is disturbed if its neighbours lie, as a root mean square, over a tenth of the shortest bond from their places in either grain.", "lattice_constants_A": [5.386, 5.386, 5.386], "energy_J_m2": 1.066, "excess_volume_A3_per_A2": 0.34, "repeat's_area_A2": 72.5, "the_boundary's_plane_is": "no mirror or glide plane", "disturbed_atoms_per_nm2": 48.3, "net_bonds_missing_per_nm2": 11.0, "shortest_distances_A": {"bicrystal": {"Ni–Ni": 2.51, "Ni–Si": 2.24, "Si–Si": 2.38}, "bulk": {"Ni–Ni": 3.81, "Ni–Si": 2.33, "Si–Si": 2.69}}}, "its_electrons": {"method": "r²SCAN", "percent_reflected_at_0.15_eV_below_the_Fermi_level_at_it_and_0.15_eV_above": [67, 63, 61], "least_and_most_Bader_charge_e": {"between_the_crystals": {"Si": [0.21, 0.58], "Ni": [-1.06, -0.52]}, "in_the_lower_crystal": {"Si": 0.49, "Ni": -0.99}}}, "structure": {"repeat_in_the_plane_A": [[5.3861, 0.0, 0.0], [2.693, 13.4652, 0.0]], "lower_crystal": {"fills_the_heights_below_A": 3.713, "vectors_A": [[-5.3861, 0.0, 0.0], [2.693, -13.4652, 0.0], [0.0, 3.7703, 0.5386]], "atoms_A": [["Ni", 2.693, 0.0, 6.81], ["Si", 4.04, -0.269, 8.695], ["Si", 6.733, -0.808, 12.465]]}, "atoms_between_A": [["Si", 4.044, 6.18, 3.845], ["Si", 1.342, 6.18, 3.845], ["Ni", 2.693, 8.066, 4.113], ["Si", 4.038, 9.955, 4.372], ["Si", 6.734, 9.955, 4.372], ["Ni", 2.693, 11.842, 4.656], ["Si", 1.355, 0.263, 4.933], ["Si", 4.031, 0.263, 4.933], ["Ni", 5.386, 2.141, 5.204], ["Si", 1.359, 4.015, 5.483], ["Si", 4.027, 4.015, 5.483], ["Ni", 5.386, 5.888, 5.733], ["Si", 6.725, 7.781, 5.982], ["Si", 4.047, 7.781, 5.982], ["Ni", 5.386, 9.676, 6.248], ["Si", 4.045, 11.569, 6.539], ["Si", 6.727, 11.569, 6.539], ["Ni", 2.693, -0.011, 6.827], ["Si", 1.335, 1.861, 7.112], ["Si", 4.051, 1.861, 7.112], ["Ni", 2.693, 3.728, 7.387], ["Si", 1.344, 5.618, 7.628], ["Si", 4.042, 5.618, 7.628], ["Ni", 2.693, 7.5, 7.841], ["Si", 4.01, 9.403, 8.106], ["Si", 6.762, 9.403, 8.106], ["Ni", 2.693, 11.299, 8.42], ["Si", 4.044, 13.165, 8.718], ["Si", 6.729, 13.165, 8.718], ["Ni", 5.386, 1.589, 9.013], ["Si", 1.347, 3.486, 9.288], ["Si", 4.039, 3.486, 9.288], ["Ni", 5.386, 5.355, 9.498], ["Si", 4.043, 7.261, 9.754], ["Si", 6.73, 7.261, 9.754], ["Ni", 5.386, 9.129, 9.88], ["Si", 6.723, 10.953, 10.308], ["Si", 4.049, 10.953, 10.308], ["Ni", 5.386, 12.868, 10.58], ["Si", 4.026, 1.284, 10.894], ["Si", 1.36, 1.284, 10.894], ["Ni", 2.693, 3.2, 11.163], ["Si", 1.326, 5.206, 11.463], ["Si", 4.06, 5.206, 11.463], ["Ni", 2.693, 7.024, 11.532], ["Si", 6.588, 8.805, 11.945], ["Si", 4.184, 8.805, 11.945], ["Ni", 2.693, 10.628, 12.071], ["Si", 3.968, 12.55, 12.484], ["Si", 6.805, 12.55, 12.484], ["Ni", 5.386, 1.152, 12.787], ["Si", 4.07, 3.056, 12.937], ["Si", 1.317, 3.056, 12.937], ["Ni", 5.386, 5.018, 13.424], ["Ni", 2.693, 8.362, 13.662], ["Ni", 5.386, 11.197, 13.821], ["Si", 4.075, 6.803, 14.737], ["Si", 6.697, 6.803, 14.737], ["Si", 1.265, 1.431, 14.886], ["Si", 4.121, 1.431, 14.886], ["Si", 4.072, 9.61, 14.975], ["Si", 6.701, 9.61, 14.975], ["Si", 1.355, 4.121, 15.072], ["Si", 4.031, 4.121, 15.072], ["Si", 6.874, 12.28, 15.093], ["Si", 3.898, 12.28, 15.093], ["Ni", 2.693, 0.175, 16.282], ["Ni", 5.386, 8.141, 16.28], ["Ni", 2.693, 5.483, 16.294], ["Ni", 5.386, 2.77, 16.398], ["Ni", 2.693, 10.838, 16.484], ["Si", 6.734, 6.83, 17.61], ["Si", 4.038, 6.83, 17.61], ["Si", 4.055, 9.46, 17.669], ["Si", 6.717, 9.46, 17.669], ["Si", 4.062, 12.232, 17.697], ["Si", 6.71, 12.232, 17.697], ["Si", 1.36, 4.148, 17.706], ["Si", 4.026, 4.148, 17.706], ["Si", 4.024, 1.45, 17.719], ["Si", 1.362, 1.45, 17.719], ["Ni", 5.386, 5.492, 19.013], ["Ni", 5.386, 10.852, 19.022], ["Ni", 2.693, 8.134, 19.033], ["Ni", 5.386, 0.094, 19.055], ["Ni", 2.693, 2.811, 19.077], ["Si", 6.731, 6.819, 20.364], ["Si", 4.042, 6.819, 20.364], ["Si", 6.741, 9.508, 20.358], ["Si", 4.031, 9.508, 20.358], ["Si", 1.34, 4.152, 20.387], ["Si", 4.046, 4.152, 20.387], ["Si", 6.736, 12.196, 20.377], ["Si", 4.036, 12.196, 20.377], ["Si", 4.044, 1.448, 20.388], ["Si", 1.343, 1.448, 20.388], ["Ni", 2.693, 5.486, 21.727], ["Ni", 5.386, 2.799, 21.726], ["Ni", 2.693, 0.088, 21.709], ["Ni", 2.693, 10.854, 21.722], ["Ni", 5.386, 8.175, 21.706], ["Si", 4.042, 6.832, 23.056], ["Si", 1.35, 4.139, 23.064], ["Si", 4.037, 1.442, 23.058], ["Si", 4.037, 12.21, 23.056], ["Si", 6.73, 9.516, 23.056], ["Si", 6.73, 6.832, 23.056], ["Si", 4.036, 4.139, 23.064], ["Si", 1.349, 1.442, 23.058], ["Si", 6.735, 12.21, 23.056], ["Si", 4.042, 9.516, 23.056]], "upper_crystal": {"fills_the_heights_above_A": 23.707, "vectors_A": [[-2.693, -2.693, 0.0], [2.693, -2.693, 0.0], [0.0, 2.693, 2.693]], "atoms_A": [["Ni", 2.693, 2.789, 18.994], ["Si", 1.347, 4.136, 20.34], ["Si", -1.347, 6.829, 23.033]]}}, "notes_on_the_results": {"doubts": ["In the transmission's longer slab r²SCAN leaves a force of 0.12 eV/Å on a relaxed atom."]}, "run_times": ["r²SCAN relaxation between two leads, in our DFT code (185 atoms): 141 s on 32 vCPUs (AMD EPYC).", "r²SCAN transmission in our DFT code (275 atoms): 5,675 s on 32 vCPUs (AMD EPYC).", "PBEsol transmission in our DFT code (275 atoms): 8,789 s on 32 vCPUs (Intel Xeon).", "LAK transmission in our DFT code, in which at least one calculation stopped for want of memory (275 atoms): 570 s on 32 vCPUs (Intel Xeon).", "LAK transmission in our DFT code (275 atoms): 9,475 s on 32 vCPUs (Intel Xeon)."]}